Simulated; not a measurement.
{"formula": "Sr3As4", "space_group": "Fdd2", "property": "Seebeck coefficient against doping and temperature", "of": {"carriers": "electrons"}, "method": {"name": "Boltzmann equation at a constant relaxation time, on r²SCAN's bands with spin–orbit coupling and without rVV10", "program": "The DFT code and BoltzTraP2 26.3.1", "known_error": "In our tests on 18 doped crystals with gaps under 1 eV in r²SCAN, it missed 76 measured coefficients by 24 μV/K in the median, and nine in ten by under 100. Our checks add no k-points between the lines that a note describes, so a value can occasionally be off by several times what they show, above all where many bands cross near an edge, as in a supercell."}, "notes": ["Each mass is that of one parabolic band with as many electrons and the same conductivity or Seebeck coefficient. Those are of the electrons alone, and count the undoped crystal's own among them.", "The values without an axis are for grains of all orientations side by side.", "While one sign of carrier conducts, the coefficient depends on how the relaxation time changes with energy, and not on its length. The second set of values has scattering in proportion to the density of states, which in doped crystals missed measurements by more, nearly always falling short, and sometimes had the wrong sign.", "The highest power factor is sought among the dopings of 10¹⁷ to 10²¹ per cm³ that give the coefficient the carriers' own sign, and leave the Fermi level within 0.5 eV of the gap.", "Doping only moves the Fermi level in the static crystal's bands, which is crude at 10²¹ per cm³. Phonon drag and polarons are left out, and whether the crystal can be so doped or so heated isn't calculated."], "caution": "Some of these results are doubtful; see the notes after them.", "structure": {"cell": {"a": 14.845, "b": 17.854, "c": 5.975}, "sites": [["Sr", "8a", 0, 0, 0], ["Sr", "16b", 0.002, 0.1672, 0.4745], ["As", "16b", 0.0859, 0.3299, 0.4811], ["As", "16b", 0.0859, 0.4978, 0.001]], "relaxed_in": "r²SCAN+rVV10", "starting_structure": "a measured one from the Crystallography Open Database"}, "values": {"net_doping_per_cm3": [1e+18, 1e+19, 1e+20, 1e+21], "seebeck_coefficient_microvolt_per_K": {"300 K": [-476, -290, -138, -42], "600 K": [-603, -408, -223, -79], "900 K": [-409, -457, -276, -107]}, "seebeck_coefficient_with_scattering_by_density_of_states_microvolt_per_K": {"300 K": [-352, -170, -68, -8], "600 K": [-492, -299, -134, -25], "900 K": [-456, -369, -189, -47]}, "seebeck_coefficient_by_axis_microvolt_per_K": {"a": {"300 K": [-500, -307, -133, -33], "600 K": [-596, -400, -210, -65], "900 K": [-393, -442, -259, -90]}, "b": {"300 K": [-466, -282, -142, -45], "600 K": [-608, -413, -231, -82], "900 K": [-501, -468, -282, -108]}, "c": {"300 K": [-456, -274, -142, -50], "600 K": [-607, -414, -234, -92], "900 K": [-351, -467, -291, -123]}}, "conductivity_over_relaxation_time_1e18_per_ohm_m_s": {"300 K": [0.052, 0.5, 4.6, 33], "600 K": [0.043, 0.43, 4.1, 31], "900 K": [0.091, 0.37, 3.5, 28]}, "conductivity_over_relaxation_time_by_axis_1e18_per_ohm_m_s": {"a": {"300 K": [0.06, 0.61, 6.1, 35], "600 K": [0.053, 0.53, 5.0, 32], "900 K": [0.11, 0.44, 4.0, 28]}, "b": {"300 K": [0.046, 0.44, 3.8, 32], "600 K": [0.038, 0.37, 3.6, 29], "900 K": [0.076, 0.33, 3.2, 26]}, "c": {"300 K": [0.049, 0.46, 3.8, 33], "600 K": [0.039, 0.38, 3.7, 31], "900 K": [0.091, 0.35, 3.3, 29]}}, "undoped_seebeck_coefficient_microvolt_per_K": {"600 K": -409, "900 K": -308}, "undoped_seebeck_coefficient_with_scattering_by_density_of_states_microvolt_per_K": {"600 K": -655, "900 K": -443}, "undoped_seebeck_coefficient_by_axis_microvolt_per_K": {"a": {"600 K": -429, "900 K": -292}, "b": {"600 K": -571, "900 K": -448}, "c": {"600 K": -260, "900 K": -219}}, "undoped_conductivity_over_relaxation_time_1e18_per_ohm_m_s": {"600 K": 0.0028, "900 K": 0.075}, "undoped_conductivity_over_relaxation_time_by_axis_1e18_per_ohm_m_s": {"a": {"600 K": 0.0034, "900 K": 0.087}, "b": {"600 K": 0.0022, "900 K": 0.059}, "c": {"600 K": 0.0028, "900 K": 0.078}}, "undoped_carriers_of_each_sign_per_cm3": {"600 K": 4.9e+16, "900 K": 1.6e+18}, "fermi_level_above_the_conduction_band_bottom_eV": {"300 K": [-0.06, 0.0, 0.08, 0.27], "600 K": [-0.21, -0.09, 0.04, 0.26], "900 K": [-0.33, -0.21, -0.02, 0.23]}, "conductivity_mass_in_electron_masses": {"300 K": [0.55, 0.56, 0.62, 0.85], "600 K": [0.66, 0.66, 0.69, 0.92], "900 K": [0.77, 0.78, 0.8, 1.0]}, "seebeck_mass_in_electron_masses": {"300 K": [0.87, 0.94, 1.2, 1.4], "600 K": [1.2, 1.2, 1.3, 1.4], "900 K": [1.3, 1.3, 1.3, 1.3]}, "highest_power_factor_over_relaxation_time_1e10_W_per_m_K2_s": {"300 K": 9.0, "600 K": 25, "900 K": 37}, "doping_at_that_power_factor_per_cm3": {"300 K": 2e+20, "600 K": 3e+20, "900 K": 4e+20}, "seebeck_coefficient_at_that_power_factor_microvolt_per_K": {"300 K": -102, "600 K": -140, "900 K": -162}, "gap_of_these_bands_eV": 0.83}, "ground_state": {"method": "r²SCAN+rVV10", "program": "dft", "energy_above_hull_meV_per_atom": 0, "magnetic_order": "none"}, "notes_on_the_results": {"notes": ["The undoped crystal's own electrons and holes change the coefficient by 10 μV/K or more up to 10¹⁹ per cm³ at 900 K, and the second set's often at heavier doping and lower temperature too. Those values hang on the gap, and on giving electrons and holes the same relaxation time. r²SCAN usually makes a gap too narrow. HSE06 gives these bands a gap of 1.12 eV.", "The bands have a gap of 0.83 eV, against a gap of 0.85 eV without spin–orbit coupling.", "Within 0.3 eV of their bottom, the conduction bands have minima at Γ (one valley), at Γ (one valley, 0.04 eV higher) and at the zone-boundary point k = (1, 0, 0) (one valley, 0.18 eV higher). Here k is in the reciprocal axes of the conventional cell. Valleys with a barrier of under 15 meV between them count as one. Where two bands cross, the interpolation can make the crossing look like a valley.", "The sums count the calculated bands' states within 1.2 eV of the band edges, with BoltzTraP2's limit on the Fermi function's argument (fd._FD_XMAX) set to 60. For the second set, our script finds the mean squared velocity at each energy in bins of 0.005 meV, on up to eight randomly shifted k-meshes.", "BoltzTraP2 interpolated the bands from 784 k-points that symmetry leaves distinct, and misses further points near the edges by about 1 meV. The crystal's lattice planes lie up to 8.9 Å apart, so each k-point near a band edge was put on a line of 16 across the zone, at right angles to those planes. As a check, the sums were repeated with lines of half as many, and with a Fourier series that is smoother from one line to the next, each time with other random shifts. That changes the given tables of Seebeck coefficients and conductivities by 1% or less, with a coefficient's size taken as at least 86 μV/K and at most 500.", "The undoped values hang on the gap, and the coefficient above all on the assumption that electrons and holes have the same relaxation time. At 600 K they hold only for a perfect crystal, since a real one's defects can outnumber so few carriers. At 300 K so few carriers cross the gap that they aren't given.", "The remaining notes are on the crystal's structure and ground state.", "At its size, the gap in r²SCAN+rVV10 is typically 20 to 40% too narrow, by our tests, and can be under half the real one."]}, "run_times": {"this_property": ["r²SCAN single point, 2 runs (14 atoms): 14 s (24 k-points) and 41 s (160 k-points) on 4 vCPUs (AMD EPYC).", "r²SCAN single point with band energies (14 atoms, 81 k-points, bands at 89 k-points): 86 s on 16 vCPUs (Intel Xeon).", "r²SCAN single point with band energies (14 atoms, 81 k-points, bands at 18 k-points): 38 s on 4 vCPUs (AMD EPYC).", "r²SCAN+SOC single point with band energies, 6 runs (14 atoms, 48 k-points): from 66 s (bands at 37 k-points) to 15 min (bands at 178 k-points) on 16 vCPUs, summing to 35 min.", "BoltzTraP2, band interpolation and Boltzmann transport, 3 runs (14 atoms, 22 bands): from 19 s (560 irreducible k-points) to 25 s (784 irreducible k-points) on 4 vCPUs (AMD EPYC), summing to 66 s.", "BoltzTraP2, band interpolation and search for valleys (14 atoms, 22 bands, 256 irreducible k-points): 3 s on 4 vCPUs (AMD EPYC).", "Together these used 9.8 vCPU-hours."]}}